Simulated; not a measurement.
{"formula": "Zr2VFe3", "space_group": "R-3m", "property": "magnetic ground state among collinear orders", "method": {"name": "r²SCAN", "program": "dft", "known_error": "On metals of V to Ni other than oxides and halides in our tests, it told rightly whether a magnet has a net moment or is an antiferromagnet in 82 of 96, made strong magnets' net moments 14% too large on average, and gave moments to 13 of 22 that have no magnetic order. Its competing phases and elements may have used any of our builds. Put on one zero, their energies agreed within 0.13 meV per atom in nine of ten, but about one magnetic run in fifty ended in another state."}, "notes": ["The moments are spins alone, and a site's is that within a sphere whose radius is about 0.4 of its atom's shortest bond.", "The polarisation is averaged over about 0.1 eV.", "Moments that are too large can reverse the polarisation's sign, as they do in iron.", "r²SCAN puts the magnetic metals Cr, Fe and Co too low in energy beside many of their compounds, so one that has been made can seem unstable, most of all where that element is among its competing phases.", "In our tests r²SCAN made most magnetic metals' net moments too large, a few by over half. A weak moment can be several times too large, and even a large one may not be real."], "caution": "Some of these results are doubtful; see the notes after them.", "structure": {"cell": {"a": 5.097, "c": 12.295}, "sites": [["Zr", "6c", 0, 0, 0.3753], ["V", "3a", 0, 0, 0], ["Fe", "9d", 0.5, 0, 0.5]], "relaxed_in": "r²SCAN", "starting_structure": "a guess, made by putting other elements into another crystal's structure, and relaxing or resizing it with learned potentials"}, "values": {"magnetic_order": "ferrimagnetic", "kind_of_order_is_decided_in_this_method": true, "net_moment_μB_per_formula_unit": 3.87, "magnetisation_T": 0.49, "site_moments_μB": {"Zr": -0.41, "V": -1.37, "Fe": 2.44}, "spin_polarisation_at_fermi_level_percent": 22, "list_of_orders": [{"order": "the ground state's order (spins opposed in all of the Fe–V pairs at 2.52 Å, none of the Fe–Fe pairs at 2.55 Å and none at 4.35 Å)", "energy_meV_per_magnetic_atom": 0}, {"order": "spins opposed in none of the Fe–Fe pairs at 2.55 Å and all at 4.35 Å (no moment on V)", "energy_meV_per_magnetic_atom": 11.9}, {"order": "spins opposed in 2/3 of the Fe–V pairs at 2.52 Å, 1/3 of the Fe–Fe pairs at 2.55 Å and 2/3 at 4.35 Å (0.5 μB on V)", "energy_meV_per_magnetic_atom": 141}]}, "ground_state": {"method": "r²SCAN", "program": "dft", "energy_above_hull_meV_per_atom": 5}, "notes_on_the_results": {"notes": ["By their coarse meshes of k-points, the list's energies can be several meV off.", "Spins are opposed in all of the Fe–V pairs at 2.52 Å and in none of the Fe–Fe pairs at 2.55 Å.", "This is the lowest state found from 11 collinear starts. The list's distances and energies, per V or Fe atom, are from rougher runs with fewer k-points, on the structure relaxed from parallel spins. Some spins of a parallel start turned over by themselves, so there is no relaxed parallel state to compare with. The list leaves out further states, from +218 up."]}}